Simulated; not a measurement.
{"material": "amorphous SiO₂/largely crystalline HfO₂ with an oxide layer of 75% B and 25% Li", "family": "dipole layers between amorphous silica and largely crystalline hafnia", "design": {"dopant": "Li", "codopant": "B", "share": 75}, "added_cations_1e14_per_cm2": {"B": 5.44, "Li": 1.81}, "method": "Learned potentials made this structure. NEP89 quenched the two films, and PET-MAD relaxed them, and then, with every mass set to 25 u, melted the middle of the stack at 5000 K, held it at 3200 K for 4.5 ps, cooled it to 1400 K in 9 ps and then to 100 K, and relaxed it. r²SCAN at 500 eV (PAW, Γ point, dipole correction) then relaxed it for up to 12 steps, towards 0.12 eV/Å. Atoms tagged 0 stayed where the potentials put them, and those tagged 2 moved as one body. The undoped stacks' and crystalline oxides' values were calculated beforehand in the DFT code, with the same PAW files. A threshold shift is the vacuum step of a blank, which is the same stack with a layer of HfO₂, less this stack's.", "check_against_measurements": "This method missed its check: for six elements, differences between mean shifts were 0.32 V off, where 0.25 was allowed and predicting no change gives 0.44. That supports a large change's direction, and not its size. The other quantities are unchecked. No measured shift was compared for B. No measured shift was compared for Li.", "limits": "There is no silicon channel, gate metal or fixed charge, and the layer was put at the interface by hand. The potentials have no explicit long-range electrostatics. PET-MAD's energies favour large dipoles more than r²SCAN's do, so it probably exaggerates differences between layers. The slab's free faces can set its gap. The melt's height is fixed by an assumed volume for each oxide, which the added thickness mostly repeats.", "note": "This is one small glass. Its step scatters from glass to glass by 0.6 to 1.2 V, depending on the layer, so only the mean of many is a prediction. A state's shares are as the DFT code divides it among the atoms, and another division would give other shares.", "zero_of_the_shifts": "The blank only adds HfO₂ to HfO₂, which should shift nothing, yet its vacuum step lies 0.26 ± 0.05 V from that of the stack with no layer, for an unknown cause. So the zero of these shifts is unsure by about that much, and those from the blank were mostly more negative than the measured ones.", "threshold_shift_of_all_cells_V": {"mean": -0.619, "standard_error": 0.096, "cells": 128, "mean_from_the_stack_with_no_layer": -0.355}, "r2SCAN": {"vacuum_step_hafnia_less_silica_eV": -0.137, "slab_gap_eV": 3.71, "highest_filled_state_shares": {"O": 0.93, "Si": 0.05, "Hf": 0.0, "B": 0.0, "Li": 0.03}, "lowest_empty_state_shares": {"O": 0.58, "Si": 0.38, "Hf": 0.02, "B": 0.0, "Li": 0.02}, "threshold_shift_V": -1.481, "largest_force_left_eV_per_angstrom": 0.084, "dopants": {"B": {"effective_coordination_number": 3.15, "oxygen_bond_angstrom": 1.386, "share_of_its_oxygens_on_Si": 0.5, "share_of_its_oxygens_on_Hf": 0.5}, "Li": {"effective_coordination_number": 2.62, "oxygen_bond_angstrom": 1.858, "share_of_its_oxygens_on_Si": 0.33, "share_of_its_oxygens_on_Hf": 0.67}}, "Si_O_Si_bridges": 42, "oxygens_on_one_Si": 12, "O_O_bonds": 0}, "structure_from_the_learned_potentials": {"cell_angstrom": [10.5, 10.5, 29.0], "elements": "O O O O O O Si Si O Si Si O Si Si O O O Si O O O O O Si O Si O O O O O O Si O O Si Si Si O Si O O O O Si O O O Si O O Si Si Si O Si O O O Si O Si O O O Si O O O Si O O O Hf O Hf O O Hf O O O O O Hf Hf O O O O O O Hf O Hf O O O O Hf O O O O O O Hf Hf Hf Hf O O Hf O O O Hf Hf O O O Hf O O O Hf Hf Hf O Hf O O O Hf Hf O O Hf O O O O O Hf O O B B O Li O B O O B O O Li B B O O", "tags": "010010110101110000001111100001100101110110010101000011100010001111111111211221122212122212112112111122211112121122222122212122222121121112112111111111111111111111", "positions_angstrom": [[6.141, 8.973, 7.724], [0.457, 3.595, 13.32], [9.391, 1.949, 9.484], [10.166, 5.298, 6.678], [0.741, 7.774, 10.348], [6.963, 2.756, 8.837], [8.338, 3.221, 9.61], [0.811, 9.713, 13.314], [1.742, 6.793, 5.906], [4.77, 8.748, 10.819], [8.683, 5.002, 7.284], [8.921, 0.422, 11.526], [0.322, 3.1, 14.851], [2.65, 0.951, 14.583], [5.403, 3.307, 6.879], [3.148, 7.397, 8.083], [1.824, 9.548, 8.407], [3.17, 6.574, 6.678], [3.683, 3.306, 8.857], [4.172, 9.455, 9.474], [6.365, 8.818, 11.149], [7.835, 1.73, 13.533], [8.804, 7.681, 11.639], [2.378, 2.668, 9.636], [4.55, 7.134, 10.672], [0.199, 6.823, 6.429], [8.494, 9.266, 7.0], [4.538, 7.1, 5.95], [6.724, 8.22, 5.429], [3.044, 1.406, 10.503], [1.387, 2.209, 8.534], [7.877, 6.436, 7.063], [0.592, 8.653, 8.994], [1.605, 3.629, 10.802], [10.077, 9.801, 9.478], [9.025, 0.433, 9.95], [10.415, 7.326, 11.7], [6.961, 5.918, 14.17], [7.638, 0.006, 9.238], [7.401, 8.27, 12.288], [5.606, 5.519, 14.968], [3.407, 5.007, 6.93], [8.854, 4.558, 8.858], [0.197, 5.74, 11.869], [5.357, 8.448, 6.367], [0.461, 4.146, 16.059], [4.016, 9.436, 6.709], [3.127, 1.399, 13.097], [8.147, 7.855, 6.218], [7.968, 3.675, 6.599], [6.979, 1.038, 6.891], [7.304, 10.127, 7.712], [2.903, 0.463, 11.782], [5.24, 5.678, 10.383], [7.675, 9.521, 13.276], [4.506, 4.257, 7.846], [0.11, 7.644, 7.83], [5.345, 5.358, 8.759], [6.655, 7.218, 13.254], [3.329, 9.028, 8.158], [9.567, 7.525, 5.45], [6.842, 2.643, 7.227], [8.082, 3.595, 11.164], [9.964, 0.03, 13.894], [3.924, 9.658, 11.887], [8.534, 0.363, 13.078], [2.589, 5.019, 12.774], [0.202, 9.428, 16.461], [6.753, 5.565, 10.974], [1.199, 4.468, 12.129], [0.476, 8.168, 12.987], [1.977, 9.957, 14.418], [0.018, 3.599, 23.569], [3.658, 4.315, 17.972], [10.486, 0.328, 19.995], [0.016, 10.289, 22.044], [5.267, 9.171, 21.756], [7.105, 5.234, 19.945], [5.165, 6.803, 19.442], [5.266, 6.449, 21.557], [5.267, 3.919, 21.747], [7.015, 3.6, 23.566], [6.944, 3.03, 15.469], [8.766, 9.174, 21.751], [5.422, 1.23, 19.478], [7.016, 5.038, 22.037], [0.019, 6.405, 23.509], [0.014, 1.156, 23.521], [2.208, 2.87, 18.627], [1.766, 9.169, 21.752], [0.002, 5.184, 19.697], [3.71, 5.116, 19.847], [1.766, 7.697, 23.141], [2.039, 10.169, 17.786], [5.571, 1.755, 16.243], [8.767, 3.924, 21.755], [0.111, 1.681, 17.83], [5.179, 2.767, 18.049], [8.123, 7.918, 17.065], [6.957, 9.148, 18.168], [5.274, 1.198, 21.56], [8.766, 6.452, 21.554], [3.514, 8.845, 23.571], [6.99, 10.47, 19.919], [5.417, 5.392, 17.94], [1.71, 7.889, 17.537], [7.038, 4.092, 18.378], [1.766, 2.45, 23.146], [8.846, 6.68, 19.489], [5.266, 7.698, 23.144], [4.255, 3.777, 15.919], [1.411, 1.885, 15.124], [0.019, 5.036, 22.038], [3.517, 6.403, 23.513], [1.771, 6.446, 21.555], [0.015, 8.846, 23.568], [3.516, 10.283, 22.043], [9.648, 0.564, 16.378], [7.016, 6.406, 23.512], [7.017, 8.847, 23.57], [8.768, 1.204, 21.56], [1.726, 0.967, 19.225], [1.768, 3.917, 21.751], [7.132, 7.78, 19.654], [3.518, 3.597, 23.568], [3.518, 5.035, 22.038], [8.766, 7.702, 23.139], [5.268, 2.452, 23.142], [3.519, 1.155, 23.512], [8.796, 1.397, 19.423], [1.763, 1.197, 21.563], [3.396, 7.717, 19.693], [1.362, 10.389, 11.931], [7.017, 10.29, 22.045], [0.416, 3.85, 18.022], [1.932, 5.327, 17.866], [3.593, 0.372, 19.856], [8.767, 2.451, 23.146], [7.623, 0.849, 15.735], [5.742, 0.326, 17.676], [7.021, 1.157, 23.52], [4.569, 4.001, 13.537], [8.944, 3.276, 18.482], [1.656, 6.826, 19.283], [8.047, 6.244, 15.328], [8.552, 0.068, 17.966], [8.158, 6.635, 16.629], [7.883, 2.072, 14.932], [4.374, 4.612, 11.248], [0.829, 0.734, 7.999], [3.947, 0.951, 15.514], [1.279, 9.123, 17.24], [9.383, 2.367, 15.234], [7.55, 4.808, 13.119], [7.446, 4.657, 11.763], [7.004, 2.51, 19.702], [10.4, 7.806, 19.518], [3.531, 8.964, 18.208], [3.849, 4.547, 12.518], [4.781, 4.429, 14.834], [5.253, 8.213, 17.972], [8.38, 5.674, 17.634]]}, "structure_after_r2SCAN": {"cell_angstrom": [10.5, 10.5, 29.0], "elements": "O O O O O O Si Si O Si Si O Si Si O O O Si O O O O O Si O Si O O O O O O Si O O Si Si Si O Si O O O O Si O O O Si O O Si Si Si O Si O O O Si O Si O O O Si O O O Si O O O Hf O Hf O O Hf O O O O O Hf Hf O O O O O O Hf O Hf O O O O Hf O O O O O O Hf Hf Hf Hf O O Hf O O O Hf Hf O O O Hf O O O Hf Hf Hf O Hf O O O Hf Hf O O Hf O O O O O Hf O O B B O Li O B O O B O O Li B B O O", "tags": "010010110101110000001111100001100101110110010101000011100010001111111111211221122212122212112112111122211112121122222122212122222121121112112111111111111111111111", "positions_angstrom": [[6.141, 8.973, 7.724], [0.682, 3.492, 13.276], [9.391, 1.949, 9.484], [10.166, 5.298, 6.678], [0.787, 7.746, 10.318], [6.963, 2.756, 8.837], [8.345, 3.209, 9.591], [1.056, 9.637, 13.22], [1.742, 6.793, 5.906], [4.881, 8.747, 10.786], [8.683, 5.002, 7.284], [9.007, 0.445, 11.54], [0.731, 2.99, 14.807], [3.036, 0.839, 14.445], [5.403, 3.307, 6.879], [3.148, 7.397, 8.083], [1.824, 9.548, 8.407], [3.17, 6.574, 6.678], [3.683, 3.306, 8.857], [4.172, 9.455, 9.474], [6.479, 8.782, 11.138], [8.17, 1.805, 13.631], [8.923, 7.69, 11.67], [2.38, 2.643, 9.583], [4.626, 7.145, 10.646], [0.199, 6.823, 6.429], [8.494, 9.266, 7.0], [4.538, 7.1, 5.95], [6.724, 8.22, 5.429], [3.085, 1.367, 10.378], [1.373, 2.211, 8.482], [7.877, 6.436, 7.063], [0.592, 8.653, 8.994], [1.67, 3.607, 10.759], [10.077, 9.801, 9.478], [9.034, 0.436, 9.959], [10.517, 7.28, 11.691], [7.156, 5.888, 14.136], [7.638, 0.006, 9.238], [7.52, 8.291, 12.306], [5.831, 5.404, 14.912], [3.407, 5.007, 6.93], [8.854, 4.558, 8.858], [0.274, 5.688, 11.85], [5.357, 8.448, 6.367], [0.956, 4.04, 15.976], [4.016, 9.436, 6.709], [3.337, 1.402, 12.954], [8.147, 7.855, 6.218], [7.968, 3.675, 6.599], [6.979, 1.038, 6.891], [7.304, 10.127, 7.712], [3.041, 0.451, 11.674], [5.311, 5.689, 10.367], [7.791, 9.572, 13.265], [4.506, 4.257, 7.846], [0.11, 7.644, 7.83], [5.345, 5.358, 8.759], [6.818, 7.238, 13.304], [3.329, 9.028, 8.158], [9.567, 7.525, 5.45], [6.842, 2.643, 7.227], [8.073, 3.556, 11.133], [10.211, -0.069, 13.838], [4.088, 9.68, 11.856], [8.729, 0.376, 13.124], [2.695, 5.04, 12.708], [0.826, 9.206, 16.339], [6.831, 5.594, 10.932], [1.316, 4.442, 12.094], [0.678, 8.097, 12.94], [2.298, 9.877, 14.235], [0.715, 3.31, 23.383], [4.277, 3.985, 17.867], [11.159, 0.016, 19.801], [0.713, 10.0, 21.858], [5.963, 8.882, 21.57], [7.786, 4.922, 19.723], [5.884, 6.448, 19.251], [5.963, 6.16, 21.371], [5.964, 3.63, 21.561], [7.711, 3.311, 23.381], [7.536, 2.889, 15.877], [9.463, 8.885, 21.565], [6.051, 0.884, 19.308], [7.713, 4.749, 21.851], [0.716, 6.116, 23.323], [0.711, 0.867, 23.335], [2.798, 2.582, 18.517], [2.462, 8.88, 21.566], [0.69, 4.907, 19.552], [4.396, 4.812, 19.706], [2.462, 7.408, 22.955], [2.732, 9.92, 17.571], [6.061, 1.401, 16.139], [9.464, 3.635, 21.569], [0.716, 1.399, 17.676], [5.58, 2.334, 17.904], [8.812, 7.705, 16.868], [7.6, 8.846, 18.0], [5.971, 0.909, 21.374], [9.463, 6.162, 21.368], [4.21, 8.556, 23.385], [7.65, 10.164, 19.736], [6.065, 5.01, 17.765], [2.36, 7.638, 17.372], [7.724, 3.776, 18.048], [2.463, 2.161, 22.96], [9.511, 6.372, 19.316], [5.962, 7.409, 22.958], [4.69, 3.504, 15.807], [1.812, 1.756, 15.046], [0.715, 4.747, 21.852], [4.214, 6.113, 23.327], [2.468, 6.157, 21.369], [0.711, 8.557, 23.382], [4.213, 9.994, 21.857], [10.245, 0.315, 16.235], [7.712, 6.117, 23.326], [7.714, 8.558, 23.384], [9.464, 0.915, 21.374], [2.393, 0.661, 19.06], [2.465, 3.628, 21.565], [7.818, 7.493, 19.474], [4.214, 3.308, 23.382], [4.214, 4.746, 21.852], [9.462, 7.412, 22.953], [5.965, 2.163, 22.956], [4.216, 0.866, 23.326], [9.465, 1.126, 19.246], [2.459, 0.908, 21.377], [4.112, 7.391, 19.469], [1.518, 10.337, 11.826], [7.713, 10.0, 21.859], [1.065, 3.595, 17.917], [2.59, 5.048, 17.73], [4.239, 0.036, 19.705], [9.464, 2.162, 22.96], [8.104, 0.651, 15.636], [6.269, -0.054, 17.488], [7.718, 0.868, 23.334], [4.66, 3.977, 13.476], [9.64, 3.051, 18.407], [2.334, 6.554, 19.122], [8.357, 6.071, 15.189], [9.15, -0.181, 17.781], [8.714, 6.42, 16.458], [8.388, 1.983, 15.071], [4.472, 4.603, 11.21], [0.864, 0.728, 7.903], [4.399, 0.744, 15.273], [1.934, 8.877, 17.074], [9.848, 2.219, 15.27], [7.656, 4.796, 13.044], [7.502, 4.658, 11.708], [7.628, 2.179, 19.332], [11.066, 7.507, 19.358], [4.208, 8.552, 17.91], [3.95, 4.548, 12.476], [5.036, 4.291, 14.759], [5.97, 7.812, 17.73], [9.005, 5.434, 17.408]]}, "run_times": ["melt and quench of 2 cells with the learned potential PET-MAD, 64 runs (162 atoms): 2,270 to 5,914 s each on 4 vCPUs (AMD EPYC, Intel Xeon).", "r²SCAN relaxation, 128 runs (162 atoms): 100 to 643 s each on 16 vCPUs (AMD EPYC, Intel Xeon).", "HSE06 single point, 4 runs (162 atoms): 391 to 588 s each on 16 vCPUs (AMD EPYC)."]}